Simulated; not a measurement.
{"formula": "La5O2NS4", "space_group": "C2/m", "property": "elastic stiffness", "method": {"name": "r²SCAN, from the stresses under strains of about 1% with the atoms relaxed, at 0 K", "program": "dft", "known_error": "In our tests of r²SCAN on semiconductors and insulators without moments, the bulk modulus was typically 6% from the measured one (167 crystals), and the shear modulus 4%, mostly too high (57)."}, "notes": ["The constants are the independent ones, in Voigt's notation, with x along a and y in the plane of a and b.", "The first three moduli are a polycrystal's, as Hill's means of Reuss's and Voigt's bounds, and they give the sound speeds and the Debye temperature. The hydrostatic bulk modulus is a single crystal's, in the limit of zero pressure. The minimum conductivity is Cahill's estimate of what vibrations alone would carry in the same solid fully disordered, at high temperature, and isn't the crystal's.", "An elastically stable crystal can still have unstable vibrations.", "The remaining notes are on the crystal's structure and ground state.", "The gap in r²SCAN is typically 20 to 30% too narrow, by our tests."], "values": {"bulk_modulus_GPa": 81.8, "shear_modulus_GPa": 40.1, "young_modulus_GPa": 103, "poisson_ratio": 0.29, "elastically_stable": true, "elastic_constants_GPa": {"C11": 145, "C12": 60.0, "C13": 50.2, "C22": 149, "C23": 61.4, "C33": 111, "C44": 41.8, "C55": 41.0, "C66": 42.8, "C15": -13.0, "C25": 1.1, "C35": -3.1, "C46": 1.6}, "density_g_per_cm3": 5.41, "hydrostatic_bulk_modulus_GPa": 80.5, "bulk_modulus_bounds_GPa": [80.5, 83.2], "shear_modulus_bounds_GPa": [39.5, 40.7], "universal_anisotropy_index": 0.19, "bulk_over_shear_modulus": 2.04, "young_moduli_along_x_y_z_GPa": [110, 106, 80.0], "linear_compressibilities_along_x_y_z_per_TPa": [3.88, 2.75, 5.79], "longitudinal_sound_speed_km_per_s": 5.0, "transverse_sound_speed_km_per_s": 2.72, "mean_sound_speed_km_per_s": 3.04, "debye_temperature_K": 321, "minimum_lattice_thermal_conductivity_W_per_m_K": 0.74}, "structure": {"cell": {"a": 15.785, "b": 4.097, "c": 16.789, "beta": 101.03}, "sites": [["La", "4i", 0.0165, 0, 0.1673], ["La", "4i", 0.0777, 0, 0.5933], ["La", "4i", 0.2666, 0, 0.2064], ["La", "4i", 0.3591, 0, 0.5859], ["La", "4i", 0.3756, 0, 0.9755], ["O", "4i", 0.138, 0, 0.0964], ["O", "4i", 0.4966, 0, 0.0857], ["N", "4i", 0.0728, 0, 0.4504], ["S", "4i", 0.1786, 0, 0.9005], ["S", "4i", 0.2869, 0, 0.4057], ["S", "4i", 0.3426, 0, 0.7567], ["S", "4i", 0.453, 0, 0.2835]], "relaxed_in": "r²SCAN", "starting_structure": "a calculated one from the Materials Project"}, "ground_state": {"method": "r²SCAN", "program": "dft", "energy_above_hull_meV_per_atom": 3, "magnetic_order": "none"}, "run_times": {"this_property": ["r²SCAN relaxation in a fixed cell for the elastic constants, 9 runs (24 atoms, 40 k-points): from 17 s (3 steps) to 43 s (6 steps) on 16 vCPUs (AMD EPYC), summing to 5.1 min."]}}